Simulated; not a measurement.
{"series": "Ru(chd)(CO)3* → Ru(CO)3* + chd* (chd is 1,3-cyclohexadiene, C6H8) on RuAl(100)", "what_changes": "the layer that covers the face", "about": "These values are gathered from the members' own records, and the series may have further members that aren't given here. A pair of members is compared in the methods that have both. The methods disagree on it if two put it in opposite orders, each by more than any stated margin, and it's otherwise too close to tell if one is within that margin. Signs are counted likewise. A percentage is null where the mean size is within the margin. Agreement between methods doesn't show that they're right.", "quantities": [{"quantity": "the top above the free molecule, in eV", "methods_and_checks": ["Plane-wave PAW DFT. rev-vdW-DF2 made the structures and vibrations, from starts that learned potentials proposed, and r²SCAN+rVV10, optB88-vdW and RPBE are single points on those structures. optB88-vdW is close kin to rev-vdW-DF2, so their agreement shows little. RPBE has no dispersion, so it binds large fragments too weakly, to the slab and to each other. A star marks what is adsorbed. Energies are electronic, with no zero-point energy unless they say so. PET-MAD ran with D3 dispersion. A covered cell keeps its whole layer, and no barrier to getting through that is counted. Against 15 barriers of small molecules on Ru, Rh, Ir and NiAl, derived from measurements (three are those of functionals that match molecular beams, one of them RPBE), the mean absolute error was 0.41 eV (46% of the mean size) in rev-vdW-DF2, 0.50 (55%) in r²SCAN+rVV10, 0.35 (39%) in optB88-vdW and 0.16 (18%) in RPBE. On average rev-vdW-DF2 put the 7 from the gas 0.56 eV (77%) too low, the 5 splittings on the surface 0.29 eV (31%) too low and the 3 recombinations 0.28 eV (22%) too high. In rev-vdW-DF2, 29 differences between them of over 0.2 eV (0.87 on average) were 58% off, and 86% had the right sign. So rev-vdW-DF2 missed our pass mark (0.2 eV and 25%, with differences under 50% off and 85% right in sign). RPBE met it. Trends between faces are barely tested. No measured case had a halogen, a precursor or a large ligand, or was on Mo or a silicide. That check is of clean faces. Among spectators only two values were checked, water's binding among O on Ru and CO's barrier to burning among O on Rh (with 0.44 of a layer, against the measured 0.5), and the mean absolute error was 0.18 eV (20% of the mean size) in rev-vdW-DF2, 0.33 (37%) in r²SCAN+rVV10, 0.18 (21%) in optB88-vdW and 0.27 (30%) in RPBE. These are too few for a pass."], "members": [{"member": "C2H5*, 7 in the cell, or 4.3 a nm²", "note": "Its own record lists doubts.", "rev-vdW-DF2": 0.19, "r²SCAN+rVV10": 0.09, "optB88-vdW": -0.12, "RPBE": 2.68}, {"member": "CH3*, 10 in the cell, or 6.2 a nm²", "note": "Its own record lists doubts.", "rev-vdW-DF2": 0.37, "r²SCAN+rVV10": 0.21, "optB88-vdW": 0.06, "RPBE": 2.82}, {"member": "Al*, 24 in the cell, or 14.9 a nm²", "note": "The reactants are still whole on both sides of this saddle, so it only changes how they're bound. Its own record lists doubts.", "rev-vdW-DF2": -0.64, "r²SCAN+rVV10": -1.0, "optB88-vdW": -0.88, "RPBE": 1.81}, {"member": "Ru*, 36 in the cell, or 22.3 a nm²", "note": "Its own record lists doubts.", "rev-vdW-DF2": -4.91, "r²SCAN+rVV10": -5.09, "optB88-vdW": -4.77, "RPBE": -2.28}], "agreement": {"margin": 0.05, "all methods but RPBE": {"on_each_member's_sign": {"agree": 3, "disagree": 1}, "on_each_pair's_order": {"agree": 6, "disagree": 0}}, "all methods": {"on_each_member's_sign": {"agree": 2, "disagree": 2}, "on_each_pair's_order": {"agree": 6, "disagree": 0}}, "r²SCAN+rVV10 against rev-vdW-DF2": {"on_each_member's_sign": {"agree": 4, "disagree": 0}, "on_each_pair's_order": {"agree": 6, "disagree": 0}, "mean_difference": -0.2, "mean_absolute_difference_as_percent_of_the_mean_size": 13.1, "mean_absolute_difference_in_changes_between_members_as_percent_of_their_mean_size": 4.8}, "optB88-vdW against rev-vdW-DF2": {"on_each_member's_sign": {"agree": 3, "disagree": 1}, "on_each_pair's_order": {"agree": 6, "disagree": 0}, "mean_difference": -0.18, "mean_absolute_difference_as_percent_of_the_mean_size": 16.4, "mean_absolute_difference_in_changes_between_members_as_percent_of_their_mean_size": 8.5}, "RPBE against rev-vdW-DF2": {"on_each_member's_sign": {"agree": 3, "disagree": 1}, "on_each_pair's_order": {"agree": 6, "disagree": 0}, "mean_difference": 2.5, "mean_absolute_difference_as_percent_of_the_mean_size": 164.0, "mean_absolute_difference_in_changes_between_members_as_percent_of_their_mean_size": 3.5}}}]}